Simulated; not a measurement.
{"formula": "MgNb2O6", "space_group": "P2_1/c", "property": "lattice thermal conductivity", "of": {"temperature_K": 300}, "method": {"name": "the phonons' Boltzmann equation with three-phonon, four-phonon and isotope scattering, and wave-like tunnelling between branches, on forces from r²SCAN", "program": "The DFT code, phono3py 4.13 and FourPhonon 1.3, with our own scripts for the force constants", "known_error": "In our test of r²SCAN near 300 K on 44 crystals that are bonded in three dimensions, it lay typically 13% above single crystals' measured values and 50% above polycrystals', and one in ten was off by a factor of 2."}, "notes": ["The crystal is taken as perfectly ordered, and any mixing of its elements on one kind of site, as in a solid solution, would usually lower the conductivity, and greatly if their masses differ widely.", "The conductivity is a mean over directions, for the perfect lattice as it is at 0 K, whether or not that survives to this temperature.", "The force constants were fitted to the forces in 78 randomly displaced supercells, with Born charges found by perturbation theory with r²SCAN.", "The strongest bonds set the cubic forces' share, which says little of a loosely held atom.", "The carriers' medians are weighted by the heat that each mode carries, and that of the free path needn't be the product of the other two. These medians follow whichever modes still carry the heat, so more scattering can raise them.", "Branches are counted from the lowest at each wavevector.", "The phonons' mesh has 405 wavevectors, and a listed mode's share of the heat is that of all its equivalent wavevectors together. The modes nearest Γ also stand for the longer waves that the mesh misses, so their shares, and those of the lowest frequencies, depend on the mesh.", "Tunnelling between branches is in the conductivity, and is left out of the shares of the heat and of the medians.", "An element's sites are numbered in the order in which the structure lists them.", "Wavevectors q are in the reciprocal axes of the conventional cell.", "The remaining notes are on the crystal's structure and ground state.", "In a wide-gap oxide of Ti, V, Nb, Ta, Mo or W, the gap in r²SCAN is typically 0 to 15% below the measured edge of absorption, by our tests."], "structure": {"cell": {"a": 5.229, "b": 4.779, "c": 9.949, "beta": 120.06}, "sites": [["Mg", "2a", 0, 0, 0], ["Nb", "4e", 0.3192, 0.0474, 0.8144], ["O", "4e", 0.0032, 0.2289, 0.1767], ["O", "4e", 0.3361, 0.1897, 0.9974], ["O", "4e", 0.3528, 0.7415, 0.6801]], "relaxed_in": "r²SCAN", "starting_structure": "a calculated one from the Alexandria database"}, "values": {"conductivity_W_per_m_K": 4.9, "conductivity_by_axis_W_per_m_K": {"a": 6.2, "b": 4.3, "c": 5.1}, "principal_conductivities_W_per_m_K": [4.0, 4.3, 6.3], "isotopically_pure_conductivity_W_per_m_K": 4.9, "conductivity_in_100_nm_grains_W_per_m_K": 3.7, "conductivity_by_axis_within_one_100_nm_grain_W_per_m_K": {"a": 4.7, "b": 3.2, "c": 3.7}, "frequency_below_which_heat_is_carried_in_100_nm_grains_cm-1": {"50%": 91, "90%": 289}, "percent_of_heat_by_the_lowest_three_branches_in_100_nm_grains": 58, "lattice_thermal_diffusivity_mm2_per_s": 1.9, "isochoric_heat_capacity_MJ_per_m3_K": 2.56, "heat_carriers": {"median_free_path_nm": 25, "median_speed_km_per_s": 3.3, "median_lifetime_ps": 6.3, "percent_of_heat_capacity_that_carries_half_the_heat": 0.9}, "frequency_below_which_heat_is_carried_cm-1": {"50%": 71, "90%": 234}, "percent_of_heat_by_frequency_cm-1": {"0 to 50": 29, "50 to 100": 38, "100 to 150": 15, "150 to 200": 6, "200 to 250": 3, "250 to 300": 3, "300 to 350": 2, "over 350": 5}, "percent_of_heat_by_branch": {"1": 24, "2": 25, "3": 19, "4": 4, "5": 8, "6": 3, "7 to 54": 17}, "modes_that_carry_the_most_heat": [{"branch": 1, "at": "q = (0, 1/9, 1/5)", "equivalent_wavevectors": 4, "frequency_cm-1": 32, "speed_km_per_s": 2.9, "lifetime_ps": 57, "percent_of_heat": 3.3}, {"branch": 2, "at": "q = (1/9, 0, −1/5)", "equivalent_wavevectors": 2, "frequency_cm-1": 35, "speed_km_per_s": 4.3, "lifetime_ps": 44, "percent_of_heat": 3.2}, {"branch": 3, "at": "q = (1/9, 0, −1/5)", "equivalent_wavevectors": 2, "frequency_cm-1": 61, "speed_km_per_s": 7.5, "lifetime_ps": 14, "percent_of_heat": 3.0}, {"branch": 3, "at": "q = (0, 1/9, 0)", "equivalent_wavevectors": 2, "frequency_cm-1": 42, "speed_km_per_s": 5.3, "lifetime_ps": 25, "percent_of_heat": 3.0}, {"branch": 3, "at": "q = (0, 0, 1/5)", "equivalent_wavevectors": 2, "frequency_cm-1": 53, "speed_km_per_s": 6.7, "lifetime_ps": 15, "percent_of_heat": 2.5}, {"branch": 2, "at": "q = (1/9, 1/9, −1/5)", "equivalent_wavevectors": 4, "frequency_cm-1": 44, "speed_km_per_s": 3.8, "lifetime_ps": 21, "percent_of_heat": 2.1}, {"branch": 1, "at": "q = (1/9, 1/9, 0)", "equivalent_wavevectors": 4, "frequency_cm-1": 37, "speed_km_per_s": 3.3, "lifetime_ps": 26, "percent_of_heat": 1.9}, {"branch": 2, "at": "q = (1/9, 0, 0)", "equivalent_wavevectors": 2, "frequency_cm-1": 35, "speed_km_per_s": 4.3, "lifetime_ps": 25, "percent_of_heat": 1.8}], "heat_capacity_weighted_anharmonic_linewidth_percent_of_frequency": 2.6, "cubic_forces_at_classical_thermal_displacements_percent_of_harmonic": 14, "four_phonon_percent_of_heat_carrying_phonons_scattering": 5, "tunnelling_percent_of_conductivity": 10}, "ground_state": {"method": "r²SCAN", "program": "dft", "energy_above_hull_meV_per_atom": 81, "magnetic_order": "none"}, "notes_on_the_results": {"notes": ["The direction of the lowest principal value lies 13° from the normal to a and b.", "The conductivity would be 5% higher without four-phonon scattering, and unchanged in the relaxation-time approximation.", "Our own correction for the longest sound waves, which phono3py's mesh samples poorly, gives 14% of the conductivity.", "The grains' walls are taken to scatter every phonon. The conductivity in grains includes 0.51 W/(m K) of tunnelling, which was calculated again with the walls' scattering added to the modes' widths. The values by axis within one grain include tunnelling.", "Tunnelling isn't calculated again for the mean values without four-phonon scattering and with one isotope of each element, but is held at 0.51 W/(m K).", "By the fitted force constants, the lowest optical mode at Γ is 77 cm⁻¹, moving the atoms mostly along b, with 77% of its kinetic energy on Nb and 23% on O (12% on O3); and the lowest mode of the waves that double the cell, at q = (0, 0, 1/2), is 51 cm⁻¹, moving the atoms mostly along b, with 71% of its kinetic energy on Nb and 24% on O. A mode can be low because its atoms are heavy, so these shares needn't show which atom is held most loosely.", "A separate calculation of its harmonic spectrum, by frozen waves, found no imaginary mode at its own wavevectors.", "The remaining notes are on the crystal's structure and ground state.", "The crystal lies 81 meV per atom above another structure of this formula, a measured one (COD 9012222) in space group Pbcn."]}, "run_times": {"this_property": ["Drawing of randomly displaced supercells: 2 s on 4 vCPUs (AMD EPYC).", "r²SCAN single point, 74 runs: from 7 s (54 atoms, 2×2×2 k-mesh) to 32 s (90 atoms, 2×2×2 k-mesh) on 16 vCPUs (AMD EPYC), summing to 16 min.", "r²SCAN single point, 8 runs: from 17 s (54 atoms, 6 k-points) to 28 s (72 atoms, 4 k-points) on 4 vCPUs (AMD EPYC), summing to 2.7 min.", "r²SCAN DFPT permittivity and Born charges with their ground state (18 atoms, 48 k-points, further k-points of its own for the field's response): 12 s on 16 vCPUs (AMD EPYC).", "phono3py and FourPhonon, phonon Boltzmann transport with three-phonon scattering and randomly sampled four-phonon processes, after a fit of force constants to given forces (18 atoms, 405 three-phonon q-points): 6.3 min on 16 vCPUs (AMD EPYC).", "Together these used 6.3 vCPU-hours."]}}